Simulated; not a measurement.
{"formula": "CuMnScSe3", "space_group": "P2_1/m", "property": "relaxed structure and formation energy", "method": {"name": "r²SCAN", "program": "dft", "known_error": "On compounds other than oxides and halides in our tests, it missed measured formation enthalpies by 0.06 eV per atom and volumes by 1.6% on average. Its competing phases and elements may have used any of our builds. Put on one zero, their energies agreed within 0.13 meV per atom in nine of ten, but about one magnetic run in fifty ended in another state."}, "notes": ["A learned potential took the relaxation's first steps, and DFT finished it. No distortion of lower symmetry was looked for, except any that an order of spins or orbitals brings, so the crystal may be unstable against one.", "The hull is built from a list of measured and predicted phases of these elements, in the same method. Most of those were relaxed by a learned potential and then loosely by DFT, which in a few left the potential's cell as it was.", "In our tests the cohesive energies of 22 transition metals missed by 0.4 eV per atom on average, and a compound carries its elements' errors in proportion.", "A label such as Se1 counts that element's sites, in the structure's order.", "Our list of phases has no other structure of this formula, so none was compared.", "Its gap is called direct or indirect in the zone of the magnetic cell, which is twice as large as the crystal's primitive cell and folds its bands.", "r²SCAN can choose the wrong magnetic order, or give one to a crystal that really has none."], "caution": "Some of these results are doubtful; see the notes after them.", "values": {"formation_energy_eV_per_atom": -1.095, "energy_above_hull_meV_per_atom": 81, "cohesive_energy_eV_per_atom": 4.22, "band_gap_eV": 0.48, "gap_is_direct": true, "least_direct_gap_eV": 0.48, "density_g_per_cm3": 5.5, "volume_Å3_per_atom": 20.15, "magnetic_order": "antiferromagnetic", "kind_of_order_is_decided_in_this_method": true, "net_moment_μB_per_formula_unit": 0.0, "dimensions_of_bonding": 3, "is_polar": false, "nearest_neighbours_Å": {"Cu–Se": 2.4, "Sc–Se": 2.68, "Mn–Se": 2.79}, "neighbours": {"Cu": "4 Se (1 at 2.40, 2 at 2.46 and 1 at 2.60 Å), 2 Cu at 2.52 Å, 1 Mn at 2.97 Å and 2 Sc at 3.15 Å", "Mn": "6 Se (2 at 2.79, 2 at 2.80 and 2 at 2.81 Å) and 1 Cu at 2.97 Å [MnSe₆ trigonal prism]", "Sc": "6 Se at 2.68 to 2.82 Å and 2 Cu at 3.15 Å [ScSe₆ octahedron, angles 84 to 96°]", "Se1": "1 Cu at 2.40 Å, 2 Sc at 2.68 Å and 2 Mn at 2.81 Å", "Se2": "3 Sc (2 at 2.71 and 1 at 2.82 Å) and 2 Mn at 2.80 Å", "Se3": "3 Cu (2 at 2.46 and 1 at 2.60 Å), 1 Sc at 2.72 Å and 2 Mn at 2.79 Å"}, "shortest_distances_of_other_pairs_Å": {"Mn–Mn": 3.74, "Sc–Sc": 3.74, "Mn–Sc": 3.79}, "lowest_mixture_of_other_formulas": [{"formula": "MnSc2Se4", "space_group": "Fd-3m", "share_of_atoms": 0.583, "formation_energy_eV_per_atom": -1.679, "structure_is_from": "the Materials Project"}, {"formula": "Cu3Se2", "space_group": "P-42_1m", "share_of_atoms": 0.208, "formation_energy_eV_per_atom": -0.191, "structure_is_from": "the Materials Project"}, {"formula": "MnSe", "space_group": "F-43m", "share_of_atoms": 0.167, "formation_energy_eV_per_atom": -0.94, "structure_is_from": "the Materials Project"}, {"formula": "Cu", "share_of_atoms": 0.042}], "energy_above_that_mixture_meV_per_atom": 81}, "structure": {"cell": {"a": 7.372, "b": 3.735, "c": 8.959, "beta": 101.43}, "sites": [["Cu", "2e", 0.0841, 0.25, 0.0794], ["Mn", "2e", 0.2035, 0.25, 0.7816], ["Sc", "2e", 0.6759, 0.25, 0.6745], ["Se", "2e", 0.069, 0.25, 0.3441], ["Se", "2e", 0.5955, 0.25, 0.3538], ["Se", "2e", 0.7269, 0.25, 0.9834]], "relaxed_in": "r²SCAN", "before_relaxation": {"source": "a calculated one from the Open Quantum Materials Database", "space_group": "P2_1/m", "cell": {"a": 7.335, "b": 3.722, "c": 8.999, "beta": 101.44}, "sites": [["Cu", "2e", 0.0851, 0.25, 0.0817], ["Mn", "2e", 0.2012, 0.25, 0.7846], ["Sc", "2e", 0.6748, 0.25, 0.6749], ["Se", "2e", 0.0657, 0.25, 0.3451], ["Se", "2e", 0.5991, 0.25, 0.3547], ["Se", "2e", 0.722, 0.25, 0.9843]]}}, "notes_on_the_results": {"notes": ["In a separate calculation of its elastic constants at 0 K, a strain lowered the structure's energy, so it came out mechanically unstable. These values are for it undistorted.", "Through its 4 Se, Cu shares edges with 2 Cu, 3 Mn and 2 Sc, and corners with 2 Cu (Cu–Se–Cu 99°), 2 Mn and 1 Sc. Through its 6 Se, Mn shares faces with 2 Mn, edges with 3 Cu and 2 Sc, and corners with 2 Cu and 8 Sc. Through its 6 Se, Sc shares edges with 2 Cu, 2 Mn and 4 Sc, and corners with 1 Cu and 8 Mn.", "The formation energy is relative to fcc Cu, antiferromagnetic δ-Mn (lower in r²SCAN than its usual form), hcp Sc (ferromagnetic in r²SCAN, unlike the real metal; the moments lower that metal by about 40 meV per Sc atom) and trigonal Se.", "The MnSe in the mixture lies 40 meV per atom below its usual form, which is in space group Fm-3m (COD 1541251).", "Without a U, the gap in r²SCAN of a compound with moments on an open d shell can be several times too narrow."]}, "run_times": {"relaxation_and_ground_state": ["The learned potential PET-OMat, first guess at the structure, which DFT may not use (12 atoms): 15 s on 4 vCPUs (Intel Xeon).", "r²SCAN single point, 6 runs (12 atoms, spin-polarised): from 16 s (48 k-points) to 27 s (80 k-points, light settings) on 4 vCPUs (AMD EPYC), summing to 1.9 min.", "r²SCAN single point, 14 runs (spin-polarised): from 10 s (12 atoms, 150 k-points) to 45 s (48 atoms, 20 k-points, light settings) on 16 vCPUs (AMD EPYC), summing to 4.6 min.", "r²SCAN relaxation (12 atoms, 80 k-points, spin-polarised, 7 steps): 21 s on 16 vCPUs (AMD EPYC).", "r²SCAN single point with band energies, 3 runs (24 atoms, 96 k-points, spin-polarised): from 24 s (bands at 11 k-points) to 63 s (bands at 108 k-points) on 16 vCPUs (AMD EPYC), summing to 2.0 min.", "Together these used 2.0 vCPU-hours."]}}